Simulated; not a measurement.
{"formula": "Sr2Pt3O8", "space_group": "R-3m", "property": "lattice thermal conductivity", "of": {"temperature_K": 600}, "method": {"name": "the phonons' Boltzmann equation with three-phonon, four-phonon and isotope scattering, and wave-like tunnelling between branches, on forces from r²SCAN", "program": "The DFT code, phono3py 4.13 and FourPhonon 1.3, with our own scripts for the force constants", "known_error": "In our test of r²SCAN near 300 K on 44 crystals that are bonded in three dimensions, it lay typically 13% above single crystals' measured values and 50% above polycrystals', and one in ten was off by a factor of 2."}, "notes": ["The crystal is taken as perfectly ordered, and any mixing of its elements on one kind of site, as in a solid solution, would usually lower the conductivity, and greatly if their masses differ widely.", "The conductivity is a mean over directions, for the perfect lattice as it is at 0 K, whether or not that survives to this temperature.", "The force constants were fitted to the forces in 88 randomly displaced supercells, with Born charges found by perturbation theory with r²SCAN.", "The strongest bonds set the cubic forces' share, which says little of a loosely held atom.", "The carriers' medians are weighted by the heat that each mode carries, and that of the free path needn't be the product of the other two. These medians follow whichever modes still carry the heat, so more scattering can raise them.", "Branches are counted from the lowest at each wavevector.", "The phonons' mesh has 729 wavevectors, and a listed mode's share of the heat is that of all its equivalent wavevectors together. The modes nearest Γ also stand for the longer waves that the mesh misses, so their shares, and those of the lowest frequencies, depend on the mesh.", "Tunnelling between branches is in the conductivity, and is left out of the shares of the heat and of the medians.", "An element's sites are numbered in the order in which the structure lists them.", "Wavevectors q are in the reciprocal axes of the conventional cell.", "The values leave out spin–orbit coupling."], "caution": "The crystal's structure or ground state is in some doubt; see the notes after the results.", "structure": {"cell": {"a": 6.322, "c": 16.121}, "sites": [["Sr", "6c", 0, 0, 0.3559], ["Pt", "9d", 0.5, 0, 0.5], ["O", "6c", 0, 0, 0.1082], ["O", "18h", 0.1471, 0.8529, 0.2327]], "relaxed_in": "r²SCAN", "starting_structure": "a calculated one, made by putting other elements into a structure from the Materials Project or the Crystallography Open Database and relaxing it with the learned potential PET-OMat"}, "values": {"conductivity_W_per_m_K": 9.6, "conductivity_by_axis_W_per_m_K": {"a": 11, "b": 11, "c": 6.3}, "isotopically_pure_conductivity_W_per_m_K": 9.6, "conductivity_in_100_nm_grains_W_per_m_K": 6.2, "conductivity_by_axis_within_one_100_nm_grain_W_per_m_K": {"a": 7.4, "b": 7.4, "c": 3.6}, "frequency_below_which_heat_is_carried_in_100_nm_grains_cm-1": {"50%": 76, "90%": 222}, "percent_of_heat_by_the_lowest_three_branches_in_100_nm_grains": 63, "lattice_thermal_diffusivity_mm2_per_s": 3.6, "isochoric_heat_capacity_MJ_per_m3_K": 2.68, "heat_carriers": {"median_free_path_nm": 42, "median_speed_km_per_s": 2.6, "median_lifetime_ps": 15, "percent_of_heat_capacity_that_carries_half_the_heat": 1.4}, "frequency_below_which_heat_is_carried_cm-1": {"50%": 62, "90%": 194}, "percent_of_heat_by_frequency_cm-1": {"0 to 25": 13, "25 to 50": 27, "50 to 75": 24, "75 to 100": 12, "100 to 125": 6, "125 to 150": 4, "150 to 175": 3, "175 to 200": 2, "200 to 225": 3, "225 to 250": 1, "over 250": 5}, "percent_of_heat_by_branch": {"1": 23, "2": 25, "3": 28, "4": 5, "5": 2, "6": 1, "7 to 39": 16}, "modes_that_carry_the_most_heat": [{"branch": 3, "at": "q = (1/9, 0, 0)", "equivalent_wavevectors": 6, "frequency_cm-1": 36, "speed_km_per_s": 5.3, "lifetime_ps": 59, "percent_of_heat": 5.7}, {"branch": 3, "at": "q = (0, 1/9, 1/3)", "equivalent_wavevectors": 6, "frequency_cm-1": 45, "speed_km_per_s": 4.8, "lifetime_ps": 37, "percent_of_heat": 2.6}, {"branch": 2, "at": "q = (1/9, 0, 0)", "equivalent_wavevectors": 6, "frequency_cm-1": 18, "speed_km_per_s": 2.6, "lifetime_ps": 98, "percent_of_heat": 2.4}, {"branch": 3, "at": "q = (1/9, 1/9, 1/3)", "equivalent_wavevectors": 12, "frequency_cm-1": 66, "speed_km_per_s": 4.7, "lifetime_ps": 21, "percent_of_heat": 2.4}, {"branch": 1, "at": "q = (1/9, 0, 0)", "equivalent_wavevectors": 6, "frequency_cm-1": 13, "speed_km_per_s": 2.1, "lifetime_ps": 150, "percent_of_heat": 2.2}, {"branch": 3, "at": "q = (1/9, 0, 1/3)", "equivalent_wavevectors": 6, "frequency_cm-1": 43, "speed_km_per_s": 4.5, "lifetime_ps": 34, "percent_of_heat": 2.1}, {"branch": 2, "at": "q = (0, 1/9, 1/3)", "equivalent_wavevectors": 6, "frequency_cm-1": 24, "speed_km_per_s": 2.6, "lifetime_ps": 95, "percent_of_heat": 2.0}, {"branch": 1, "at": "q = (1/9, 0, 1/3)", "equivalent_wavevectors": 6, "frequency_cm-1": 24, "speed_km_per_s": 2.5, "lifetime_ps": 94, "percent_of_heat": 1.9}], "heat_capacity_weighted_anharmonic_linewidth_percent_of_frequency": 1.5, "cubic_forces_at_classical_thermal_displacements_percent_of_harmonic": 19, "four_phonon_percent_of_heat_carrying_phonons_scattering": 6, "tunnelling_percent_of_conductivity": 4}, "ground_state": {"method": "r²SCAN", "program": "dft", "energy_above_hull_meV_per_atom": 0, "magnetic_order": "none"}, "notes_on_the_results": {"notes": ["The conductivity would be 6% higher without four-phonon scattering, and 1% lower in the relaxation-time approximation.", "Our own correction for the longest sound waves, which phono3py's mesh samples poorly, gives 10% of the conductivity.", "The grains' walls are taken to scatter every phonon. The conductivity in grains includes 0.34 W/(m K) of tunnelling, which was calculated again with the walls' scattering added to the modes' widths. The values by axis within one grain include tunnelling.", "Tunnelling isn't calculated again for the mean values without four-phonon scattering and with one isotope of each element, but is held at 0.34 W/(m K).", "By the fitted force constants, the lowest optical mode at Γ is 128 cm⁻¹, moving the atoms mostly perpendicular to c, with 87% of its kinetic energy on Pt and 13% on O (13% on O2); and the lowest mode of the waves that double the cell, at q = (0, 1/2, 1), is 52 cm⁻¹, moving the atoms mostly perpendicular to c, with 57% of its kinetic energy on Pt, 26% on Sr and 17% on O (13% on O2). A mode can be low because its atoms are heavy, so these shares needn't show which atom is held most loosely.", "A separate calculation of its harmonic spectrum, by frozen waves, found no imaginary mode at its own wavevectors.", "The remaining notes are on the crystal's structure and ground state.", "In our tests on compounds of Rh, Ir, Pd, Pt or Au with oxygen or a halogen, so narrow a gap in r²SCAN was typically 45 to 65% narrower than HSE06's, which may itself be too wide."]}, "run_times": {"this_property": ["Drawing of randomly displaced supercells: 1 s on 4 vCPUs (Intel Xeon).", "r²SCAN single point, 78 runs: from 9 s (65 atoms, 6 k-points) to 26 s (65 atoms, 18 k-points) on 16 vCPUs (AMD EPYC), summing to 18 min.", "r²SCAN single point, 14 runs (39 atoms): from 19 s (9 k-points) to 30 s (12 k-points) on 4 vCPUs (AMD EPYC), summing to 5.8 min.", "r²SCAN DFPT permittivity and Born charges with their ground state (13 atoms, 5×5×5 k-mesh, further k-points of its own for the field's response): 21 s on 16 vCPUs (AMD EPYC).", "phono3py and FourPhonon, phonon Boltzmann transport with three-phonon scattering and randomly sampled four-phonon processes, after a fit of force constants to given forces (13 atoms, 729 three-phonon q-points): 4.5 min on 16 vCPUs (AMD EPYC).", "Together these used 6.5 vCPU-hours."]}}